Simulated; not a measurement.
{"formula": "LaY2P3", "space_group": "Immm", "property": "plasma frequency and Fermi velocity", "method": {"name": "r²SCAN", "program": "The DFT code and BoltzTraP2 26.3.1", "known_error": "In our tests on 28 metals, its plasma frequencies missed the measured ones by 13% in the median and were mostly too high, most of all in the magnets Fe and FeSn, at 1.7 and 2.6 times the measured."}, "notes": ["BoltzTraP2 interpolated the bands from 1634 irreducible k-points. The sums over the Fermi surface are at 300 K, without spin–orbit coupling. The plasma frequency is Drude's, unscreened. All electrons are taken to have one mean free path λ, which isn't calculated. Correlations that make electrons heavier are left out."], "caution": "Some of these results are doubtful; see the notes after them.", "values": {"plasma_frequency_eV": 1.07, "rms_fermi_velocity_1e5_m_per_s": 4.31, "resistivity_times_mean_free_path_1e-16_ohm_m2": 194, "lowest_plasma_frequency_eV": 1.05, "highest_plasma_frequency_eV": 1.08, "resistivity_times_mean_free_path_along_best_axis_1e-16_ohm_m2": 191, "resistivity_times_mean_free_path_along_worst_axis_1e-16_ohm_m2": 197}, "structure": {"cell": {"a": 4.106, "b": 5.834, "c": 12.337}, "sites": [["La", "2a", 0, 0, 0], ["Y", "4i", 0, 0, 0.3339], ["P", "2d", 0.5, 0, 0.5], ["P", "4j", 0.5, 0, 0.1743]], "relaxed_in": "r²SCAN", "starting_structure": "a calculated one from the Alexandria database"}, "ground_state": {"method": "r²SCAN", "program": "dft", "energy_above_hull_meV_per_atom": 27, "magnetic_order": "none"}, "notes_on_the_results": {"notes": ["The plasma frequency is 1.08 eV along a, 1.07 along c and 1.05 along b, with a root mean square of 1.07. On their own k-mesh, these sums have 0.058 states per eV and atom at the Fermi level.", "The resistivity times λ is 191 × 10⁻¹⁶ Ω m² along a, 194 along c and 197 along b, with a harmonic mean of 194.", "In this method it has few carriers, whose number rests on a slight overlap of the bands, so these figures are only rough."]}, "run_times": {"this_property": ["r²SCAN single point with band energies (6 atoms, 320 k-points, bands at 93 k-points): 19 s on 4 vCPUs (Intel Xeon).", "r²SCAN single point with band energies, 6 runs (6 atoms, 320 k-points): from 4 s (bands at 249 k-points) to 17 s (bands at 1,634 k-points) on 16 vCPUs, summing to 48 s.", "BoltzTraP2, band interpolation and Boltzmann transport, 4 runs (6 atoms, 5 bands): from 3 s (249 irreducible k-points) to 13 s (1,634 irreducible k-points) on 4 vCPUs (Intel Xeon), summing to 25 s.", "Together these used 16 vCPU-minutes."]}}